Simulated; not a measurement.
{"formula": "InAlS2", "space_group": "C2/c", "property": "infrared spectrum", "method": {"name": "r²SCAN+rVV10, from the harmonic vibrations at Γ and the Born charges, with the response to a field in r²SCAN", "program": "dft", "known_error": "In our tests of r²SCAN on 200 measured infrared and Raman lines of 41 crystals, half of the frequencies were within 1.6% and nine in ten within 7%, soft ones worst, but no intensity was compared with a measurement."}, "notes": ["By symmetry, the optical modes are 5Ag + 7Bg, seen in Raman spectra alone; and 4Au + 5Bu, seen in infrared spectra alone.", "Only a few kinds of bond are examined in naming a mode's motion, so it may also stretch others.", "The lines are at their harmonic, transverse frequencies. Stability away from Γ wasn't calculated. Intensities are areas, averaged over directions and for a mole of the formula as it's written. A relative one has the largest as 100, and is null where symmetry forbids the line. Brackets give the direction of the field that is absorbed. Only the main shares of the kinetic energy are given."], "caution": "Some of these results are doubtful; see the notes after them.", "structure": {"cell": {"a": 9.876, "b": 8.133, "c": 5.87, "beta": 126.24}, "sites": [["In", "4e", 0, 0.0687, 0.25], ["Al", "4e", 0, 0.5109, 0.25], ["S", "8f", 0.1513, 0.3492, 0.64]], "relaxed_in": "r²SCAN+rVV10", "starting_structure": "a calculated one from the Alexandria database"}, "values": {"infrared_active_lines": 9, "strongest_line_cm-1": 399, "its_intensity_km_per_mol": 646, "total_intensity_km_per_mol": 2014, "highest_polar_longitudinal_frequency_cm-1": 481, "lines": [{"frequency_cm-1": 17, "symmetry": "Bu (⊥ b)", "relative_intensity": 18, "raman_active": false, "kinetic_energy": "In 44%, S 39%, Al 17%"}, {"frequency_cm-1": 34, "symmetry": "Bg", "relative_intensity": null, "raman_active": true, "kinetic_energy": "In 98%"}, {"frequency_cm-1": 75, "symmetry": "Bu (⊥ b)", "relative_intensity": 15, "raman_active": false, "kinetic_energy": "In 43%, S 38%, Al 19%"}, {"frequency_cm-1": 77, "symmetry": "Ag", "relative_intensity": null, "raman_active": true, "kinetic_energy": "In 98%"}, {"frequency_cm-1": 98, "symmetry": "Au (∥ b)", "relative_intensity": 21, "raman_active": false, "kinetic_energy": "In 44%, S 41%, Al 15%"}, {"frequency_cm-1": 102, "symmetry": "Bg", "relative_intensity": null, "raman_active": true, "kinetic_energy": "In 88%"}, {"frequency_cm-1": 125, "symmetry": "Bg", "relative_intensity": null, "raman_active": true, "kinetic_energy": "S 84%"}, {"frequency_cm-1": 158, "symmetry": "Bg", "relative_intensity": null, "raman_active": true, "kinetic_energy": "S 56%, Al 43%"}, {"frequency_cm-1": 163, "symmetry": "Ag", "relative_intensity": null, "raman_active": true, "kinetic_energy": "S 59%, Al 40%"}, {"frequency_cm-1": 176, "symmetry": "Ag", "relative_intensity": null, "raman_active": true, "kinetic_energy": "S 94%"}, {"frequency_cm-1": 185, "symmetry": "Bu (⊥ b)", "relative_intensity": 13, "raman_active": false, "kinetic_energy": "S 93%"}, {"frequency_cm-1": 189, "symmetry": "Au (∥ b)", "relative_intensity": 9, "raman_active": false, "kinetic_energy": "S 92%"}, {"frequency_cm-1": 287, "symmetry": "Bg", "relative_intensity": null, "raman_active": true, "kinetic_energy": "S 74%, Al 26%"}, {"frequency_cm-1": 307, "symmetry": "Au (∥ b)", "relative_intensity": 1, "raman_active": false, "kinetic_energy": "S 100%"}, {"frequency_cm-1": 363, "symmetry": "Ag", "relative_intensity": null, "raman_active": true, "kinetic_energy": "S 85%, Al 15%", "motion": "stretches Al–S"}, {"frequency_cm-1": 365, "symmetry": "Bg", "relative_intensity": null, "raman_active": true, "kinetic_energy": "Al 53%, S 47%", "motion": "stretches Al–S"}, {"frequency_cm-1": 373, "symmetry": "Ag", "relative_intensity": null, "raman_active": true, "kinetic_energy": "S 61%, Al 39%", "motion": "stretches Al–S"}, {"frequency_cm-1": 399, "symmetry": "Bu (⊥ b)", "relative_intensity": 100, "raman_active": false, "kinetic_energy": "Al 69%, S 31%", "motion": "stretches Al–S"}, {"frequency_cm-1": 443, "symmetry": "Bu (⊥ b)", "relative_intensity": 82, "raman_active": false, "kinetic_energy": "Al 64%, S 36%", "motion": "stretches Al–S"}, {"frequency_cm-1": 445, "symmetry": "Au (∥ b)", "relative_intensity": 53, "raman_active": false, "kinetic_energy": "Al 63%, S 37%", "motion": "stretches Al–S"}, {"frequency_cm-1": 509, "symmetry": "Bg", "relative_intensity": null, "raman_active": true, "kinetic_energy": "Al 74%, S 26%", "motion": "stretches Al–S"}]}, "ground_state": {"method": "r²SCAN+rVV10", "program": "dft", "energy_above_hull_meV_per_atom": 62, "magnetic_order": "none"}, "notes_on_the_results": {"notes": ["The second strongest line, at 443 cm⁻¹, is 82% as strong as the strongest, so a small error could make them change places.", "The Born charges, as means over directions and each element's atoms, are 2.45 for In, 2.37 for Al and −2.41 for S. A line's dipole needn't follow from the mean Born charges, since their principal values run from 1.58 to 3.48 for Al and from −3.40 to −1.81 for S.", "The polar mode at 17 cm⁻¹ is so soft that a small error in the forces would move it far.", "The lowest vibration at Γ, at 17 cm⁻¹, is too near zero to tell whether the crystal would distort.", "The remaining notes are on the crystal's structure and ground state.", "The crystal's relaxation began in space group P-1 with 8 atoms in the primitive cell, and ended within 0.03 Å of the higher symmetry of space group C2/c.", "The crystal lies 62 meV per atom above another structure of this formula, one from OQMD in space group I4/mcm.", "At its size, the gap in r²SCAN+rVV10 is typically 20 to 40% too narrow, by our tests, and can be under half the real one."]}, "run_times": {"this_property": ["r²SCAN+rVV10 finite-difference Γ-point phonons with their ground state, 2 runs (8 atoms): 94 s (150 k-points) and 5.1 min (576 k-points) on 16 vCPUs (Intel Xeon).", "r²SCAN DFPT permittivity and Born charges with their ground state (8 atoms, 150 k-points, 250-point k-mesh for the density and further k-points of its own for the field's response): 88 s on 16 vCPUs (Intel Xeon).", "Together these used 2.2 vCPU-hours."]}}